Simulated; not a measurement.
{"compound": "Ru(cod)(acac)2", "formula": "C18H26O4Ru", "g_per_mol": 407.5, "ligands_with_charges_guessed_from_their_bond_lengths": {"cod": "C1CC=CCCC=C1, bound by 4 C", "acac": "CC(=O)C=C(C)[O-], bound by 2 O"}, "crystal": "The start is a measured structure (at 140 K, Renfrew et al., 2009, doi:10.1021/om900345n; COD 4069664). As it's used here, it's in P2_1/c and is made of molecules, with 4 C18H26O4Ru in a primitive cell.", "method": "Plane-wave PAW DFT in VASP 6.6.1, at 520 eV, without spin–orbit coupling. rev-vdW-DF2 relaxed the crystal, with its cell and in its starting symmetry unless a mode at Γ proved clearly unstable, and the free molecule. r²SCAN-D4, r²SCAN+rVV10 and, in all but the dearest crystals, PBE0-D4 are single points on those structures. The compound is taken to stay this crystal and to evaporate whole: melting, other crystal forms, the loss of a ligand and decomposition weren't calculated, so a value doesn't show that it can be sublimed. Each molecule is in a cube that keeps it over 9 Å from its images, with a dipole correction. The crystal's k-mesh is 2×1×1 for its energies, in a primitive cell of 7.8×14.4×16.0 Å, and repeats over at least 10.5 Å for its relaxation. PBE0's exact exchange is cut off at 7 Å in both phases. No larger or smaller molecule was tried in the vapour. Its vibrations weren't calculated, so it has no vapour pressure, and the crystal's stability is untested.", "known_errors": ["In a check against measurements, rev-vdW-DF2 met our marks for enthalpies and temperatures, but missed our mark for changes between like compounds. They're mostly halides, carbonyls, cyclopentadienyls and β-diketonates, with no amide or alkoxide. Some vibrations, single points and gases' shapes were redone after its first scores.", "On 69 measured crystals the enthalpy's mean error was 13% in rev-vdW-DF2, 13% in r²SCAN-D4, 19% in r²SCAN+rVV10 and 11% in PBE0-D4, with biases of +8%, +3%, +17% and +3%. Part of that is the measurements', as two of one compound differ by 13% on average, in the 39 that have several. In rev-vdW-DF2 the change between 92 like pairs was off by 14 kJ/mol (81% of its mean size), with the right sign in 40 of the 53 changes of 10 kJ/mol or more.", "On 29, the kelvins at which a measured pressure is reached were off by 8%, 12%, 8% and 12%, in that order of methods, and the pressures by a mean 1.0, 1.6, 1.0 and 1.7 powers of ten. For the 16 metal-organics, hypothetical packings included, log10 of the calculated pressure over the measured one averaged +1.2, +1.9, +0.1 and +2.4, and 9 M(acac)3's entropies of sublimation were 12 to 20% too high, which r²SCAN+rVV10's high enthalpies offset.", "Hypothetical packings were off by 24% in 25 enthalpies and 15% in 6 temperatures, in rev-vdW-DF2. The worst temperature, ZrBr4's, was off by -44%.", "A second DFT program, our DFT code, repeated 44 early crystals' static energies on the same structures. It differed by a mean 1.5% in r²SCAN+rVV10, but was always lower in rev-vdW-DF2: by 4 to 7% for compounds with carbon, and by up to 18% for halides.", "In small crystals, 680 eV (six tested) or finer grids (five) moved the static energies by 0.6% at most. Another 3 Å on the least vacuum and the mesh's least repeat (eleven) moved them by up to 0.3%, or 2% in SbI3. A larger cell for the vibrations moved six crystals' entropies by up to 1.6%, and their lowest optical modes by up to 7%, but in 39 whose first cell had forces of over 0.04 eV/Å it moved the entropy by up to 6%, and in 17 of those a low mode by 10 to 58%. ", "For a random 30 early molecules of over 35 atoms, a longer search of the gas's shapes, from another seed, gained at most 0.6 kJ/mol (0.3% of the static energy). "], "spin": {"net_unpaired_electrons": "0", "about": "No other spin of the crystal's own molecule was calculated."}, "sublimation": [{"change": "Ru(cod)(acac)2, crystal → Ru(cod)(acac)2, gas", "static_energy_kJ_per_mol": {"rev-vdW-DF2": 128.7, "r²SCAN-D4": 117.0, "r²SCAN+rVV10": 135.8, "PBE0-D4": 111.4, "range": "24.4 kJ/mol, 20% of their mean size"}, "enthalpy_at_298_K_kJ_per_mol_guessed_as_2RT_less": {"rev-vdW-DF2": 123.7, "r²SCAN-D4": 112.1, "r²SCAN+rVV10": 130.8, "PBE0-D4": 106.4, "range": "24.4 kJ/mol, 21% of their mean size"}}], "parts_of_the_first_static_energy_kJ_per_mol": {"parting_the_rigid_molecules_in_rev-vdW-DF2": 134.5, "their_relaxing_in_the_gas_in_rev-vdW-DF2": -5.8, "the_D4_term_of_r²SCAN-D4": 78.7, "the_D4_term_of_PBE0-D4": 126.5}, "in_rev-vdW-DF2": {"mean_bonds_Å": {"measured": {"Ru–O": 2.065, "Ru–C": 2.171}, "relaxed_crystal": {"Ru–O": 2.074, "Ru–C": 2.176}, "gas": {"Ru–O": 2.072, "Ru–C": 2.175}}, "crystal": {"density_g_per_cm3": 1.563, "short_contacts_between_molecules_Å": {"O···H": 2.36, "H···H": 2.14, "C···H": 2.76}, "space_group": "P2_1/c", "hall_symbol": "-P 2ybc", "cell_Å_and_degrees": [7.776, 15.951, 14.594, 90.0, 106.937, 90.0], "fractional_sites": "Ru 0.8031 0.7780 0.4125; O 0.5247 0.7891 0.3631; O 0.8281 0.8669 0.3146; O 0.7621 0.8728 0.4999; O 0.0801 0.7991 0.4618; C 0.5148 0.8825 0.2322; C 0.0705 0.9067 0.5760; C 0.4393 0.8329 0.2899; C 0.6989 0.8986 0.2476; C 0.8838 0.9157 0.5599; C 0.1562 0.8520 0.5283; C 0.2382 0.8255 0.2659; C 0.7549 0.9603 0.1835; C 0.8171 0.9792 0.6180; C 0.3586 0.8509 0.5556; C 0.5970 0.6220 0.3184; C 0.0100 0.6120 0.4151; C 0.6252 0.6062 0.4263; C 0.0328 0.6346 0.5208; C 0.7318 0.6833 0.2999; C 0.9176 0.6800 0.3450; C 0.7036 0.6813 0.4889; C 0.8878 0.6928 0.5337; H 0.4212 0.9142 0.1716; H 0.1568 0.9495 0.6277; H 0.1955 0.7670 0.2249; H 0.1690 0.8781 0.2220; H 0.1966 0.8211 0.3316; H 0.6557 0.9637 0.1125; H 0.8865 0.9427 0.1759; H 0.7680 0.0235 0.2158; H 0.6799 0.9993 0.5792; H 0.8127 0.9496 0.6859; H 0.9073 0.0337 0.6357; H 0.4078 0.7939 0.5985; H 0.4179 0.9059 0.5986; H 0.4069 0.8470 0.4919; H 0.6013 0.5619 0.2808; H 0.4612 0.6477 0.2865; H 0.1440 0.6002 0.4063; H 0.9345 0.5527 0.3960; H 0.4947 0.5904 0.4376; H 0.7125 0.5509 0.4506; H 0.0371 0.5765 0.5632; H 0.1637 0.6656 0.5505; H 0.6870 0.7169 0.2313; H 0.0041 0.7133 0.3100; H 0.6099 0.7143 0.5196; H 0.9260 0.7320 0.5984"}, "gas": {"Ru(cod)(acac)2": {"search": "The learned potential OrbMol-v2 relaxed 16 shaken starts, with any groups turned, and no other isomer tried. DFT relaxed the shape that it has in the crystal's start, and the potential's lowest. They ended within 0.3 kJ/mol.", "ligand_atoms_at_bonding_distance": "Ru has 4 C and 4 O", "dipole_D": 1.41, "structure_Å": "Ru -0.231 0.062 0.127; O -1.078 -0.769 -1.584; O 1.134 -1.480 0.211; O 0.923 0.927 -1.344; O 1.080 0.768 1.583; C 0.479 -2.595 -1.801; C 2.673 1.749 0.063; C -0.592 -1.784 -2.205; C 1.264 -2.423 -0.647; C 2.038 1.536 -1.173; C 2.195 1.354 1.321; C -1.300 -2.088 -3.504; C 2.378 -3.396 -0.347; C 2.682 2.037 -2.442; C 3.033 1.622 2.548; C -3.133 -0.852 0.398; C -1.800 0.710 2.724; C -3.276 0.653 0.074; C -1.407 2.071 2.105; C -1.782 -1.202 0.985; C -1.164 -0.478 2.014; C -1.955 1.315 -0.295; C -1.128 1.984 0.619; H 0.731 -3.434 -2.450; H 3.635 2.261 0.043; H -2.379 -2.203 -3.319; H -0.913 -2.994 -3.986; H -1.178 -1.234 -4.188; H 2.475 -4.169 -1.119; H 2.191 -3.878 0.625; H 3.328 -2.847 -0.258; H 2.827 1.194 -3.135; H 2.007 2.751 -2.940; H 3.647 2.525 -2.255; H 2.441 2.187 3.285; H 3.949 2.179 2.313; H 3.303 0.663 3.017; H -3.940 -1.175 1.084; H -3.262 -1.431 -0.528; H -1.491 0.696 3.781; H -2.895 0.591 2.727; H -3.978 0.773 -0.766; H -3.729 1.188 0.925; H -2.197 2.824 2.299; H -0.497 2.441 2.601; H -1.459 -2.240 0.828; H -0.362 -0.978 2.565; H -1.837 1.569 -1.352; H -0.451 2.753 0.225"}}}, "run_times": ["r²SCAN single point on a molecule, to choose its spin, in VASP (49 atoms): 81 s on 16 vCPUs (AMD EPYC).", "rev-vdW-DF2 relaxation of a crystal and its cell in VASP (196 atoms): 2,793 s on 16 vCPUs (Intel Xeon).", "single points on a crystal, up to r²SCAN+rVV10, in VASP (196 atoms): 770 s on 16 vCPUs (AMD EPYC).", "single points on a crystal, up to PBE0, in VASP (196 atoms): 4,708 s on 16 vCPUs (AMD EPYC).", "rev-vdW-DF2 single point on a molecule in its crystal's shape, in VASP (49 atoms): 124 s on 16 vCPUs (AMD EPYC).", "a search of a molecule's shapes, with the learned potential OrbMol-v2 (49 atoms): 147 s on 8 vCPUs (AMD EPYC).", "rev-vdW-DF2 relaxation of a molecule in VASP, 2 runs (49 atoms): 1,660 to 2,754 s each on 16 vCPUs (AMD EPYC).", "single points on a molecule, up to r²SCAN+rVV10, in VASP (49 atoms): 713 s on 16 vCPUs (AMD EPYC).", "single points on a molecule, up to PBE0, in VASP (49 atoms): 510 s on 16 vCPUs (AMD EPYC)."]}